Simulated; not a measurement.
{"formula": "RaNp(PO4)2", "space_group": "C2/c", "property": "relaxed structure and formation energy", "method": {"name": "r²SCAN+U (U = 1 eV on Np)", "program": "dft", "known_error": "On 18 oxides and halides of Np and Pu in our tests, each left out of the fit of its elements' energies, it missed measured formation enthalpies by 0.04 eV per atom on average, but, partly against estimated enthalpies, it put some halides 0.05 to 0.27 too low."}, "notes": ["DFT took every step of the relaxation. No distortion of lower symmetry was looked for, except any that an order of spins or orbitals brings, so the crystal may be unstable against one.", "The values with spin–orbit coupling rest on a further run, with no atom moved and the spins started along c. All the others leave it out.", "The hull is built from a list of measured and predicted phases of these elements, in the same method. Most of those were relaxed by a learned potential and then loosely by DFT, which in a few left the potential's cell as it was.", "The energies of the metals with a U, and of O₂, F₂ and Cl₂, each have a shift that is fitted to measured formation enthalpies.", "A label such as O1 counts that element's sites, in the structure's order.", "The formation energy is relative to bcc Ra, Np's fitted energy, black P (measured enthalpies usually start from red P or else from white P, which lies higher) and O₂'s fitted energy.", "Our list of phases has no other structure of this formula, so none was compared.", "Nearly all the compounds of Ra from which the hull is built are copies of like elements' compounds, so a missing competing phase is likelier than usual.", "The moments on neptunium are the spins alone, without the orbital moment, which opposes the spin and is usually as large or larger. The real moments on neptunium, and their order, may be quite different, or they may vanish.", "Radium and neptunium have no stable isotopes, so this crystal is radioactive.", "The formation energy isn't corrected for spin–orbit coupling.", "In our tests on NpO₂ and PuO₂, the gap in r²SCAN+U was 0.9 to 1.4 eV too narrow (against the measured gaps in McCleskey et al., J. Appl. Phys. 113, 013515, 2013).", "With spin–orbit coupling a gap in r²SCAN+U is usually too narrow, so it needn't be nearer the real one than the gap without.", "r²SCAN+U can choose the wrong magnetic order, or give one to a crystal that really has none."], "caution": "Some of these results are doubtful; see the notes after them.", "values": {"formation_energy_eV_per_atom": -3.133, "energy_above_hull_meV_per_atom": 0, "band_gap_eV": 2.39, "gap_is_direct": true, "least_direct_gap_eV": 2.39, "density_g_per_cm3": 6.66, "volume_Å3_per_atom": 13.57, "magnetic_order": "antiferromagnetic", "kind_of_order_is_decided_in_this_method": false, "net_moment_μB_per_formula_unit": 0.0, "band_gap_with_spin_orbit_eV": 2.27, "dimensions_of_bonding": 3, "is_polar": false, "nearest_neighbours_Å": {"P–O": 1.53, "Np–O": 2.3, "Ra–O": 2.82}, "neighbours": {"Ra": "14 O at 2.82 to 3.44 Å", "Np": "8 O at 2.30 to 2.48 Å [2 more O at 3.35 Å]", "P": "4 O (1 at 1.53, 1 at 1.54 and 2 at 1.55 Å)", "O1": "1 P at 1.53 Å, 1 Np at 2.48 Å and 1 Ra at 2.82 Å", "O2 and O3": "1 P at 1.54 to 1.55 Å, 1 Np at 2.30 to 2.33 Å and 2 Ra at 3.04 to 3.44 Å", "O4": "1 P at 1.55 Å, 1 Np at 2.43 Å and 2 Ra at 3.02 and 3.06 Å"}, "shortest_distances_of_other_pairs_Å": {"Ra–P": 3.71}, "lowest_mixture_of_other_formulas": [{"formula": "Np2O(PO4)2", "space_group": "Cmce", "share_of_atoms": 0.542, "formation_energy_eV_per_atom": -3.08, "structure_is_by_analogy": true}, {"formula": "Ra2P2O7", "space_group": "Pnma", "share_of_atoms": 0.458, "formation_energy_eV_per_atom": -3.057, "structure_is_by_analogy": true}], "energy_above_that_mixture_meV_per_atom": -64}, "structure": {"cell": {"a": 13.007, "b": 5.407, "c": 9.499, "beta": 102.92}, "sites": [["Ra", "4c", 0.25, 0.25, 0], ["Np", "4e", 0, 0.1863, 0.25], ["P", "8f", 0.0857, 0.2601, 0.6123], ["O", "8f", 0.03, 0.1838, 0.9086], ["O", "8f", 0.1071, 0.4866, 0.1875], ["O", "8f", 0.1186, 0.28, 0.466], ["O", "8f", 0.1481, 0.0506, 0.7049]], "relaxed_in": "r²SCAN+U (U = 1 eV on Np)", "before_relaxation": {"source": "a guess, made by putting other elements into another crystal's structure, with its cell estimated from like compounds, by learned potentials and a fit to DFT's volumes", "left_out_as_compressed": true, "compared_with": "the relaxed cell, which is over 3% larger"}}, "notes_on_the_results": {"notes": ["The lowest orders that were compared lie within 1 meV per magnetic atom of each other, so in this method the crystal would order only below about 10 K, if at all, unless other pairs of spins couple more strongly.", "Through its 14 O, Ra shares faces with 2 Np, edges with 6 Ra, 4 Np and 6 P, and corners with 2 P. Through its 8 O, Np shares faces with 2 Ra, edges with 4 Ra and 2 P, and corners with 4 P. Through its 4 O, P shares edges with 3 Ra and 1 Np, and corners with 1 Ra and 2 Np.", "The relaxed crystal is itself among the listed phases, one built by analogy with a form of BaNpP₂O₈.", "The magnetic order is undecided, since the lowest states are too close to rank with confidence.", "The gap depends on the order: in r²SCAN+U and on the same k-points, another state, with a net moment of 3.0 μB per formula unit, has a gap that is 0.11 eV narrower.", "Occupations of the f shells' natural orbitals, out of 1 for each spin, with U = 1 eV on Np: Np, majority 1.00 × 2, 0.99, 0.11 × 2, 0.08, 0.04 and minority 0.09, 0.08, 0.06, 0.04, 0.03 × 2, 0.02. These 5f orbitals are found without spin–orbit coupling, which would mix them, so the real states are combinations of them.", "The electrons with a U may settle in several states, and this is the lowest that a search found in this cell.", "The band gap is direct, at the zone-boundary point k = (1, 0, −0.5). Here k is in the reciprocal axes of the conventional cell."]}, "run_times": {"relaxation_and_ground_state": ["r²SCAN+U single point, 7 runs (24 atoms): from 24 s (30 k-points, light settings) to 2.2 min (30 k-points, spin-polarised) on 4 vCPUs (Intel Xeon), summing to 8.8 min.", "r²SCAN+U single point, 13 runs (spin-polarised): from 11 s (24 atoms, 36 k-points, light settings) to 1.7 min (24 atoms, 120 k-points) on 16 vCPUs, summing to 11 min.", "r²SCAN+U search for the lowest filling of the orbitals, 2 runs (24 atoms, 9 k-points, spin-polarised, light settings): 40 to 42 s each on 4 vCPUs (Intel Xeon).", "r²SCAN+U relaxation (24 atoms, 30 k-points, spin-polarised, 9 steps): 3.0 min on 16 vCPUs (Intel Xeon).", "r²SCAN+U single point with band energies, 3 runs (24 atoms, spin-polarised): from 46 s (24 k-points, bands at 12 k-points) to 2.9 min (120 k-points, bands at 77 k-points) on 16 vCPUs (Intel Xeon), summing to 5.9 min.", "r²SCAN+U+SOC single point with band energies, 2 runs (24 atoms, 24 k-points): 3.5 min (bands at 12 k-points) and 38 min (with a search for the band edges over many further k-points) on 16 vCPUs (Intel Xeon).", "Together these used 17 vCPU-hours."]}}